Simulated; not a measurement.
{"formula": "V2O5", "space_group": "C2/m", "property": "Seebeck coefficient against doping and temperature", "of": {"carriers": "electrons"}, "method": {"name": "Boltzmann equation at a constant relaxation time, on HSE06's bands with spin–orbit coupling, as our own script fitted them to its levels and r²SCAN's", "program": "The DFT code and BoltzTraP2 26.3.1", "known_error": "In our only tests with gaps over 1 eV in r²SCAN, on three oxides and TiCoSb, whose gaps reach 2.2 eV, it fell short of all 14 measured coefficients, typically by a third."}, "notes": ["BoltzTraP2 interpolated the bands from 377 k-points that symmetry leaves distinct, and misses further points near the edges by about 1 meV.", "Each mass is that of one parabolic band with as many electrons and the same conductivity or Seebeck coefficient.", "The values without an axis are for grains of all orientations side by side. In so low a symmetry the axes are the conductivity's principal ones, which are found anew at each doping and temperature.", "While one sign of carrier conducts, the coefficient depends on how the relaxation time changes with energy, and not on its length. The second set of values has scattering in proportion to the density of states, which in doped crystals missed measurements by more, nearly always falling short, and sometimes had the wrong sign.", "Doping only moves the Fermi level in the static crystal's bands, which is crude at 10²¹ per cm³. Phonon drag and polarons are left out, and whether the crystal can be so doped or so heated isn't calculated.", "The remaining notes are on the crystal's structure and ground state.", "In our tests on thirteen oxides of pentavalent V, the gap in r²SCAN was from 13% narrower than the measured one to 30% wider, and more often wider."], "caution": "Some of these results are doubtful; see the notes after them.", "values": {"net_doping_per_cm3": [1e+18, 1e+19, 1e+20, 1e+21], "seebeck_coefficient_microvolt_per_K": {"300 K": [-654, -456, -263, -104], "600 K": [-744, -546, -349, -162], "900 K": [-784, -586, -388, -193]}, "seebeck_coefficient_with_scattering_by_density_of_states_microvolt_per_K": {"300 K": [-587, -389, -198, -48], "600 K": [-683, -485, -289, -111], "900 K": [-737, -538, -341, -152]}, "seebeck_coefficient_by_axis_microvolt_per_K": {"best conducting": {"300 K": [-660, -462, -269, -112], "600 K": [-755, -556, -359, -172], "900 K": [-792, -594, -396, -200]}, "second": {"300 K": [-640, -442, -248, -83], "600 K": [-718, -519, -322, -132], "900 K": [-764, -566, -368, -175]}, "third": {"300 K": [-642, -444, -249, -74], "600 K": [-707, -509, -310, -112], "900 K": [-736, -537, -338, -136]}}, "conductivity_over_relaxation_time_1e18_per_ohm_m_s": {"300 K": [0.01, 0.099, 0.97, 8.2], "600 K": [0.0077, 0.076, 0.75, 6.7], "900 K": [0.006, 0.06, 0.6, 5.4]}, "conductivity_over_relaxation_time_by_axis_1e18_per_ohm_m_s": {"best conducting": {"300 K": [0.021, 0.21, 2.1, 18], "600 K": [0.017, 0.17, 1.7, 16], "900 K": [0.014, 0.14, 1.4, 13]}, "second": {"300 K": [0.0062, 0.062, 0.6, 4.5], "600 K": [0.0041, 0.04, 0.39, 3.2], "900 K": [0.0028, 0.028, 0.28, 2.4]}, "third": {"300 K": [0.0027, 0.027, 0.26, 1.9], "600 K": [0.0017, 0.017, 0.17, 1.3], "900 K": [0.0011, 0.011, 0.11, 0.86]}}, "fermi_level_above_the_conduction_band_bottom_eV": {"300 K": [-0.13, -0.07, -0.01, 0.08], "600 K": [-0.33, -0.21, -0.09, 0.05], "900 K": [-0.55, -0.37, -0.19, 0.01]}, "conductivity_mass_in_electron_masses": {"300 K": [2.8, 2.8, 2.9, 3.4], "600 K": [3.7, 3.7, 3.7, 4.2], "900 K": [4.7, 4.7, 4.7, 5.2]}, "seebeck_mass_in_electron_masses": {"300 K": [3.5, 3.5, 3.5, 3.8], "600 K": [3.5, 3.5, 3.5, 3.4], "900 K": [3.2, 3.2, 3.2, 3.0]}, "highest_power_factor_over_relaxation_time_1e10_W_per_m_K2_s": {"300 K": 9.4, "600 K": 18, "900 K": 20}, "doping_at_that_power_factor_per_cm3": {"300 K": 5e+20, "600 K": 9e+20, "900 K": 1e+21}, "seebeck_coefficient_at_that_power_factor_microvolt_per_K": {"300 K": -140, "600 K": -174, "900 K": -193}, "gap_of_these_bands_eV": 3.28}, "structure": {"cell": {"a": 11.46, "b": 3.545, "c": 4.395, "beta": 90.1}, "sites": [["V", "4i", 0.1483, 0, 0.1108], ["O", "2a", 0, 0, 0], ["O", "4i", 0.1456, 0, 0.4688], ["O", "4i", 0.3186, 0, -0.0035]], "relaxed_in": "r²SCAN", "starting_structure": "a calculated one from the Open Quantum Materials Database"}, "ground_state": {"method": "r²SCAN", "program": "dft", "energy_above_hull_meV_per_atom": 13, "magnetic_order": "none"}, "notes_on_the_results": {"notes": ["The bands are r²SCAN's, corrected by a fit to HSE06's own levels at 73 k-points. Near the edges the fit misses a point that is left out of it by about 4 meV, on average.", "The bands have a gap of 3.28 eV, against a gap of 2.04 eV in r²SCAN with spin–orbit coupling.", "Within 0.3 eV of their bottom, the conduction bands have minima at the zone-boundary point k = (1, 0, 0) (one valley). Here k is in the reciprocal axes of the conventional cell. Valleys with a barrier of under 15 meV between them count as one.", "The highest power factor is sought among the dopings of 10¹⁷ to 10²¹ per cm³ that give the coefficient the carriers' own sign, and leave the Fermi level within 0.5 eV of the gap. At 900 K it is still rising at one of those limits.", "The remaining notes are on the crystal's structure and ground state.", "The crystal lies 13 meV per atom above another structure of this formula, one from our own calculations in space group P4/n."]}, "run_times": {"this_property": ["r²SCAN+SOC single point with band energies, 5 runs (7 atoms, 120 k-points): from 6 s (bands at 20 k-points) to 15 s (bands at 136 k-points) on 16 vCPUs (AMD EPYC), summing to 50 s.", "Gaussian-process model of a hybrid's correction to the bands, 3 runs: 1 to 2 s each on 4 vCPUs (Intel Xeon), summing to 4 s.", "HSE06+SOC single point with band energies, 2 runs (7 atoms, 72 k-points, light settings): 32 s (bands at 28 k-points) and 39 s (bands at 20 k-points) on 16 vCPUs (AMD EPYC).", "BoltzTraP2, band interpolation and Boltzmann transport (7 atoms, 5 bands, 377 irreducible k-points): 5 s on 4 vCPUs (Intel Xeon).", "BoltzTraP2, band interpolation and search for valleys (7 atoms, 5 bands, 377 irreducible k-points): 2 s on 4 vCPUs (Intel Xeon).", "Together these used 33 vCPU-minutes."]}}